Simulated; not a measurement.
{"formula": "Hg3BeS4", "space_group": "I-42m", "property": "phonon spectrum", "method": {"name": "harmonic phonons by finite displacements in r²SCAN", "program": "The DFT code for the forces and phonopy 4.13 for the interpolation, with our own scripts for the force constants and sums", "known_error": "In our tests of r²SCAN on insulators without moments, the highest optical frequency at Γ, without any longitudinal shift, was typically 1.3% from the measured one (91 crystals) and the entropy at 298 K 1.2% (62), with nine in ten within about 6 and 4%, but one soft polar mode was 30% too low."}, "notes": ["The force constants are from frozen waves at 4 distinct wavevectors, on a superlattice that is at least 11 Å across.", "The LO–TO splitting is from Born charges and ε∞ found by perturbation theory with r²SCAN.", "The optical frequencies at Γ are without the shift of the longitudinal modes.", "The sums over the modes are given whether or not the crystal survives to each temperature, and leave out anharmonicity and thermal expansion.", "An instability between the calculated wavevectors could be missed, as could a weak one to a uniform strain.", "The Debye temperature is that of a Debye spectrum with the same mean frequency, and can lie far from the usual one, which rests on the sound waves.", "The dispersion's lines are in the reciprocal axes of the conventional cell, and run from Γ up to the wave that doubles the primitive cell. A point with * is interpolated, which is least sure for the lowest branches, and can make a real mode imaginary. At ζ = 0 the longitudinal modes have their shift for that direction.", "Wavevectors q are in the reciprocal axes of the conventional cell.", "The values leave out spin–orbit coupling."], "caution": "The crystal's structure or ground state is in some doubt; see the notes after the results.", "values": {"has_imaginary_modes": false, "highest_frequency_cm-1": 512, "optical_frequencies_at_gamma_cm-1": [28, 28, 35, 46, 57, 57, 149, 149, 157, 250, 250, 262, 267, 271, 274, 274, 302, 316, 476, 476, 489], "highest_longitudinal_frequency_at_gamma_cm-1": 512, "frequencies_at_zone_boundary_cm-1": {"q = (1/2, 1/2, 0)": [22, 25, 26, 27, 36, 55, 58, 59, 85, 194, 202, 202, 214, 220, 244, 244, 245, 275, 296, 301, 326, 482, 496, 501], "q = (0, 0, 1)": [23, 23, 25, 27, 27, 44, 63, 63, 80, 197, 197, 201, 231, 231, 251, 262, 262, 268, 272, 292, 317, 485, 485, 511], "q = (1/2, 0, 1/2)": [25, 31, 32, 35, 36, 53, 63, 64, 83, 179, 188, 210, 214, 243, 252, 259, 271, 278, 288, 291, 316, 478, 489, 497]}, "dispersion_cm-1": {"(ζ, 0, 0)": {"ζ = 0": [0, 0, 0, 28, 28, 35, 46, 57, 61, 149, 157, 194, 250, 250, 262, 267, 271, 274, 279, 302, 316, 476, 489, 501], "ζ = 1/4*": [21, 25, 28, 33, 34, 45, 54, 63, 63, 162, 171, 196, 226, 251, 258, 264, 272, 281, 285, 298, 316, 481, 484, 500], "ζ = 1/2*": [23, 29, 33, 35, 36, 52, 60, 69, 80, 178, 198, 200, 213, 246, 248, 262, 274, 280, 283, 289, 317, 479, 489, 496], "ζ = 3/4*": [23, 29, 30, 33, 34, 49, 58, 68, 82, 184, 200, 202, 229, 238, 252, 264, 265, 269, 274, 291, 317, 485, 490, 499], "ζ = 1": [23, 23, 25, 27, 27, 44, 63, 63, 80, 197, 197, 201, 231, 231, 251, 262, 262, 268, 272, 292, 317, 485, 485, 511]}, "(ζ, ζ, 0)": {"ζ = 0": [0, 0, 0, 28, 28, 35, 46, 57, 61, 149, 157, 194, 250, 250, 262, 267, 271, 274, 279, 302, 316, 476, 489, 501], "ζ = 1/8*": [17, 21, 29, 31, 34, 36, 51, 55, 65, 157, 164, 193, 239, 246, 260, 265, 273, 274, 286, 301, 316, 479, 486, 500], "ζ = 1/4*": [23, 28, 28, 32, 35, 51, 54, 64, 75, 174, 182, 192, 226, 235, 247, 263, 265, 280, 292, 301, 319, 485, 486, 495], "ζ = 3/8*": [24, 25, 26, 28, 39, 54, 55, 64, 83, 191, 192, 203, 224, 225, 228, 251, 258, 277, 295, 301, 323, 485, 493, 496], "ζ = 1/2": [22, 25, 26, 27, 36, 55, 58, 59, 85, 194, 202, 202, 214, 220, 244, 244, 245, 275, 296, 301, 326, 482, 496, 501]}, "(0, 0, ζ)": {"ζ = 0": [0, 0, 0, 28, 28, 35, 53, 57, 57, 149, 149, 203, 250, 250, 264, 267, 271, 274, 274, 302, 316, 476, 476, 512], "ζ = 1/4*": [13, 13, 25, 28, 28, 34, 54, 57, 57, 155, 155, 202, 248, 248, 262, 267, 272, 273, 273, 301, 316, 477, 477, 512], "ζ = 1/2*": [20, 20, 29, 29, 31, 41, 58, 58, 62, 170, 170, 202, 244, 244, 257, 267, 268, 268, 272, 298, 317, 480, 480, 511], "ζ = 3/4*": [22, 22, 27, 28, 28, 44, 61, 61, 75, 187, 187, 201, 236, 236, 253, 264, 264, 268, 272, 294, 317, 483, 483, 511], "ζ = 1": [23, 23, 25, 27, 27, 44, 63, 63, 80, 197, 197, 201, 231, 231, 251, 262, 262, 268, 272, 292, 317, 485, 485, 511]}}, "density_of_states": {"bin_width_cm-1": 40, "percent_of_modes": [21, 14, 3, 0, 9, 11, 18, 11, 1, 0, 0, 1, 12]}, "mean_frequency_cm-1": 202, "mean_frequency_by_element_cm-1": {"Hg": 56, "Be": 449, "S": 249}, "debye_temperature_of_the_mean_frequency_K": 387, "widest_gap_cm-1": 150, "branch_groups": [{"branches": 9, "range_cm-1": [0, 86], "kinetic_energy_percent": {"Hg": 93}}, {"branches": 11, "range_cm-1": [149, 302], "kinetic_energy_percent": {"S": 91}}, {"branches": 1, "range_cm-1": [316, 326], "kinetic_energy_percent": {"S": 98}}, {"branches": 3, "range_cm-1": [476, 512], "kinetic_energy_percent": {"Be": 86, "S": 14}}], "zero_point_energy_meV_per_atom": 37.6, "vibrational_free_energy_meV_per_atom": {"50 K": 36, "100 K": 29, "200 K": 5, "298 K": -28, "600 K": -172, "1000 K": -421}, "vibrational_entropy_J_per_K_mol_atoms": {"50 K": 8.8, "100 K": 16.5, "200 K": 28.4, "298 K": 36.9, "600 K": 53.3, "1000 K": 65.8}, "isochoric_heat_capacity_J_per_K_mol_atoms": {"50 K": 8.8, "100 K": 14.0, "200 K": 20.1, "298 K": 22.4, "600 K": 24.2, "1000 K": 24.7}, "isochoric_specific_heat_at_298_K_J_per_g_K": 0.242, "mean_on_site_force_constant_N_per_m": {"Hg": 68, "Be": 113, "S": 128}, "rms_displacement_along_one_axis_at_298_K_Å": {"Hg": 0.166, "Be": 0.109, "S": 0.113}, "rms_displacement_along_one_axis_at_0_K_Å": {"Hg": 0.046, "Be": 0.07, "S": 0.052}, "rms_displacement_by_axis_at_298_K_Å": {"Hg": {"c": 0.166, "perpendicular to c": 0.167}, "Be": {"c": 0.109, "perpendicular to c": 0.11}, "S": {"c": 0.113, "perpendicular to c": 0.113}}}, "structure": {"cell": {"a": 5.661, "c": 11.19}, "sites": [["Hg", "2a", 0, 0, 0], ["Hg", "4d", 0, 0.5, 0.25], ["Be", "2b", 0, 0, 0.5], ["S", "8i", 0.2164, 0.2164, 0.39]], "relaxed_in": "r²SCAN", "starting_structure": "a calculated one from the Open Quantum Materials Database"}, "ground_state": {"method": "r²SCAN", "program": "dft", "energy_above_hull_meV_per_atom": 50, "magnetic_order": "none"}, "notes_on_the_results": {"notes": ["The zone's boundary is listed only where a wave doubles the cell. The softest mode there has 94% of its kinetic energy on Hg, and moves the atoms mostly perpendicular to c. Hg moves furthest.", "The remaining notes are on the crystal's structure and ground state.", "Without spin–orbit coupling, a narrow gap in r²SCAN of a compound of Sb, Te, Hg or Tl can be too wide as well as too narrow."]}, "run_times": {"this_property": ["r²SCAN single point (8 atoms, 288 k-points): 19 s on 4 vCPUs (AMD EPYC).", "r²SCAN single point, 34 runs: from 11 s (8 atoms, 288 k-points) to 29 s (16 atoms, 144 k-points) on 16 vCPUs (AMD EPYC), summing to 11 min.", "r²SCAN DFPT permittivity and Born charges with their ground state (8 atoms, 200 k-points, 600-point k-mesh for the density and further k-points of its own for the field's response): 64 s on 16 vCPUs (AMD EPYC).", "phonopy, phonon spectrum and thermal properties from given force constants (8 atoms): 3 s on 4 vCPUs (AMD EPYC).", "phonopy, phonon density of states from given force constants (8 atoms): 2 s on 4 vCPUs (AMD EPYC).", "phonopy, phonon dispersion from given force constants (8 atoms): 1 s on 4 vCPUs (Intel Xeon).", "Together these used 3.2 vCPU-hours."]}}